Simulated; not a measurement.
{"series": "HfO2 with n Ce on cation sites, in a cell of 32 formula units, with the dopants filling adjacent cation planes in turn, normal to the polar phase's c axis, stress-free", "what_changes": "the number n", "about": "These values are gathered from the members' own records, and the series may have further members that aren't given here. A pair of members is compared in the methods that have both. The methods disagree on it if two put it in opposite orders, each by more than any stated margin, and it's otherwise too close to tell if one is within that margin. Signs are counted likewise. A percentage is null where the mean size is within the margin. Agreement between methods doesn't show that they're right.", "quantities": [{"quantity": "the monoclinic (P2₁/c) phase's energy over the polar phase's, in meV per formula unit", "methods_and_checks": ["DFT, from structures that the learned potential PET-MAD proposed. Each semilocal functional has its own relaxations, and any other method is a single point on those of r²SCAN+rVV10. The nearest checks against measurements follow, for r²SCAN+rVV10. The tetragonal phase's energy over the monoclinic's at 0 K, against the heats of that change in hot HfO2 and ZrO2: 28% too high on 2 values (mark 30%); the change is 98% off. This missed our marks. Whether the dopants with which one lab found a high remanent polarisation (Y, La, Sr, Ba, Nd, Sm and Er) favour polar over monoclinic HfO2, at 6.25%, more than those with a low one (Al, Ga, In, Mg, Co and Ni): 42 of 42 pairs go the right way. This met our marks. The order within either group wasn't tested. Which way HfO2's phases move with more Y, Sr, Ba, Mg or Ce, against experiment: 5 of 6 go the right way. This met our marks. The wrong one is Mg's."], "members": [{"member": "n = 0 (Hf32O64)", "r²SCAN+rVV10": -44.2, "r²SCAN": -61.7, "PBEsol": -60.8, "LDA": -49.6, "HSE06": -69.3, "RPA@r²SCAN": -45.1}, {"member": "n = 2 (Hf30Ce2O64)", "r²SCAN+rVV10": -26.7, "r²SCAN": -44.4, "PBEsol": -44.1, "LDA": -31.4, "HSE06": -53.9}, {"member": "n = 4 (Hf28Ce4O64)", "r²SCAN+rVV10": -13.7, "r²SCAN": -31.4, "PBEsol": -30.8, "LDA": -16.6, "HSE06": -41.4}], "agreement": {"margin": 2.0, "all methods": {"on_each_member's_sign": {"agree": 3, "disagree": 0}, "on_each_pair's_order": {"agree": 3, "disagree": 0}}, "r²SCAN against r²SCAN+rVV10": {"on_each_member's_sign": {"agree": 3, "disagree": 0}, "on_each_pair's_order": {"agree": 3, "disagree": 0}, "mean_difference": -17.6, "mean_absolute_difference_as_percent_of_the_mean_size": 62.5, "mean_absolute_difference_in_changes_between_members_as_percent_of_their_mean_size": 0.7}, "PBEsol against r²SCAN+rVV10": {"on_each_member's_sign": {"agree": 3, "disagree": 0}, "on_each_pair's_order": {"agree": 3, "disagree": 0}, "mean_difference": -17.0, "mean_absolute_difference_as_percent_of_the_mean_size": 60.4, "mean_absolute_difference_in_changes_between_members_as_percent_of_their_mean_size": 2.6}, "LDA against r²SCAN+rVV10": {"on_each_member's_sign": {"agree": 3, "disagree": 0}, "on_each_pair's_order": {"agree": 3, "disagree": 0}, "mean_difference": -4.33, "mean_absolute_difference_as_percent_of_the_mean_size": 15.4, "mean_absolute_difference_in_changes_between_members_as_percent_of_their_mean_size": 8.2}, "HSE06 against r²SCAN+rVV10": {"on_each_member's_sign": {"agree": 3, "disagree": 0}, "on_each_pair's_order": {"agree": 3, "disagree": 0}, "mean_difference": -26.7, "mean_absolute_difference_as_percent_of_the_mean_size": 94.6, "mean_absolute_difference_in_changes_between_members_as_percent_of_their_mean_size": 8.5}}}, {"quantity": "the tetragonal (P4₂/nmc) phase's energy over the polar phase's, in meV per formula unit", "methods_and_checks": ["DFT, from structures that the learned potential PET-MAD proposed. Each semilocal functional has its own relaxations, and any other method is a single point on those of r²SCAN+rVV10. The nearest checks against measurements follow, for r²SCAN+rVV10. The tetragonal phase's energy over the monoclinic's at 0 K, against the heats of that change in hot HfO2 and ZrO2: 28% too high on 2 values (mark 30%); the change is 98% off. This missed our marks. Whether the dopants with which one lab found a high remanent polarisation (Y, La, Sr, Ba, Nd, Sm and Er) favour polar over monoclinic HfO2, at 6.25%, more than those with a low one (Al, Ga, In, Mg, Co and Ni): 42 of 42 pairs go the right way. This met our marks. The order within either group wasn't tested. Which way HfO2's phases move with more Y, Sr, Ba, Mg or Ce, against experiment: 5 of 6 go the right way. This met our marks. The wrong one is Mg's."], "members": [{"member": "n = 0 (Hf32O64)", "r²SCAN+rVV10": 81.3, "r²SCAN": 82.7, "PBEsol": 75.3, "LDA": 68.3, "HSE06": 77.2, "RPA@r²SCAN": 74.4}, {"member": "n = 2 (Hf30Ce2O64)", "r²SCAN+rVV10": 64.2, "r²SCAN": 66.6, "PBEsol": 57.6, "LDA": 48.4, "HSE06": 61.8}, {"member": "n = 4 (Hf28Ce4O64)", "note": "Its own record lists a doubt. The cell that is listed as tetragonal is so only on average. It has distorted with the cell's own period, and only 36% of the Hf and Zr that could have eight bonds keep them. An undistorted tetragonal phase would lie higher.", "r²SCAN+rVV10": 36.1, "r²SCAN": 38.9, "PBEsol": 30.6, "LDA": 23.3, "HSE06": 41.6}], "agreement": {"margin": 2.0, "all methods": {"on_each_member's_sign": {"agree": 3, "disagree": 0}, "on_each_pair's_order": {"agree": 3, "disagree": 0}}, "r²SCAN against r²SCAN+rVV10": {"on_each_member's_sign": {"agree": 3, "disagree": 0}, "on_each_pair's_order": {"agree": 3, "disagree": 0}, "mean_difference": 2.2, "mean_absolute_difference_as_percent_of_the_mean_size": 3.6, "mean_absolute_difference_in_changes_between_members_as_percent_of_their_mean_size": 3.1}, "PBEsol against r²SCAN+rVV10": {"on_each_member's_sign": {"agree": 3, "disagree": 0}, "on_each_pair's_order": {"agree": 3, "disagree": 0}, "mean_difference": -6.03, "mean_absolute_difference_as_percent_of_the_mean_size": 10.0, "mean_absolute_difference_in_changes_between_members_as_percent_of_their_mean_size": 2.4}, "LDA against r²SCAN+rVV10": {"on_each_member's_sign": {"agree": 3, "disagree": 0}, "on_each_pair's_order": {"agree": 3, "disagree": 0}, "mean_difference": -13.9, "mean_absolute_difference_as_percent_of_the_mean_size": 22.9, "mean_absolute_difference_in_changes_between_members_as_percent_of_their_mean_size": 6.6}, "HSE06 against r²SCAN+rVV10": {"on_each_member's_sign": {"agree": 3, "disagree": 0}, "on_each_pair's_order": {"agree": 3, "disagree": 0}, "mean_difference": -0.333, "mean_absolute_difference_as_percent_of_the_mean_size": 6.6, "mean_absolute_difference_in_changes_between_members_as_percent_of_their_mean_size": 21.2}}}, {"quantity": "the polar phase's gap, in eV", "methods_and_checks": ["DFT, from structures that the learned potential PET-MAD proposed. Each semilocal functional has its own relaxations, and any other method is a single point on those of r²SCAN+rVV10. The gap counts a defect's level. The nearest checks against measurements follow. The HSE06 gap, against a film of Hf0.5Zr0.5O2: 6% too high on 1 value (mark 10%). This met our marks."], "members": [{"member": "n = 0 (Hf32O64)", "r²SCAN+rVV10": 4.98, "r²SCAN": 4.98, "PBEsol": 4.38, "LDA": 4.37, "HSE06": 6.14, "G₀W₀@r²SCAN": 6.47}, {"member": "n = 2 (Hf30Ce2O64)", "r²SCAN+rVV10": 2.4, "r²SCAN": 2.35, "PBEsol": 2.11, "LDA": 2.17, "HSE06": 4.02}, {"member": "n = 4 (Hf28Ce4O64)", "r²SCAN+rVV10": 2.32, "r²SCAN": 2.27, "PBEsol": 2.03, "LDA": 2.09, "HSE06": 3.88}], "agreement": {"margin": 0.03, "all methods": {"on_each_member's_sign": {"agree": 3, "disagree": 0}, "on_each_pair's_order": {"agree": 3, "disagree": 0}}, "r²SCAN against r²SCAN+rVV10": {"on_each_member's_sign": {"agree": 3, "disagree": 0}, "on_each_pair's_order": {"agree": 3, "disagree": 0}, "mean_difference": -0.0333, "mean_absolute_difference_as_percent_of_the_mean_size": 1.0, "mean_absolute_difference_in_changes_between_members_as_percent_of_their_mean_size": 1.9}, "PBEsol against r²SCAN+rVV10": {"on_each_member's_sign": {"agree": 3, "disagree": 0}, "on_each_pair's_order": {"agree": 3, "disagree": 0}, "mean_difference": -0.393, "mean_absolute_difference_as_percent_of_the_mean_size": 12.2, "mean_absolute_difference_in_changes_between_members_as_percent_of_their_mean_size": 11.7}, "LDA against r²SCAN+rVV10": {"on_each_member's_sign": {"agree": 3, "disagree": 0}, "on_each_pair's_order": {"agree": 3, "disagree": 0}, "mean_difference": -0.357, "mean_absolute_difference_as_percent_of_the_mean_size": 11.0, "mean_absolute_difference_in_changes_between_members_as_percent_of_their_mean_size": 14.3}, "HSE06 against r²SCAN+rVV10": {"on_each_member's_sign": {"agree": 3, "disagree": 0}, "on_each_pair's_order": {"agree": 3, "disagree": 0}, "mean_difference": 1.45, "mean_absolute_difference_as_percent_of_the_mean_size": 44.7, "mean_absolute_difference_in_changes_between_members_as_percent_of_their_mean_size": 17.3}}}, {"quantity": "the barrier to uniform reversal by the tetragonal structure, in meV per formula unit", "methods_and_checks": ["DFT, from structures that the learned potential PET-MAD proposed. Each semilocal functional has its own relaxations, and any other method is a single point on those of r²SCAN+rVV10. A barrier is its top over the starting state, so it leaves out the larger climb from any lower structure on the way. Barriers have no measured values. The nearest checks against measurements follow, for r²SCAN+rVV10. The steepest slope of a uniform reversal's energy against its polarisation, on the route where it's least, against the coercive fields along c of (111) HfO2 films with Ce, Y or Zr: 7.7 times as large on 5 values (mark 50%). This missed our marks. Films switch by nuclei and moving walls."], "members": [{"member": "n = 0 (Hf32O64)", "r²SCAN+rVV10": 85.6, "r²SCAN": 84.6, "PBEsol": 79.8, "LDA": 78.9, "HSE06": 80.2, "RPA@r²SCAN": 83.9}, {"member": "n = 2 (Hf30Ce2O64)", "r²SCAN+rVV10": 68.4, "r²SCAN": 68.3, "PBEsol": 62.3, "LDA": 59.2, "HSE06": 64.4}, {"member": "n = 4 (Hf28Ce4O64)", "r²SCAN+rVV10": 52.3, "r²SCAN": 53.1, "PBEsol": 45.7, "LDA": 40.8, "HSE06": 50.4}], "agreement": {"margin": 2.0, "all methods": {"on_each_member's_sign": {"agree": 3, "disagree": 0}, "on_each_pair's_order": {"agree": 3, "disagree": 0}}, "r²SCAN against r²SCAN+rVV10": {"on_each_member's_sign": {"agree": 3, "disagree": 0}, "on_each_pair's_order": {"agree": 3, "disagree": 0}, "mean_difference": -0.1, "mean_absolute_difference_as_percent_of_the_mean_size": 0.9, "mean_absolute_difference_in_changes_between_members_as_percent_of_their_mean_size": 5.4}, "PBEsol against r²SCAN+rVV10": {"on_each_member's_sign": {"agree": 3, "disagree": 0}, "on_each_pair's_order": {"agree": 3, "disagree": 0}, "mean_difference": -6.17, "mean_absolute_difference_as_percent_of_the_mean_size": 9.0, "mean_absolute_difference_in_changes_between_members_as_percent_of_their_mean_size": 2.4}, "LDA against r²SCAN+rVV10": {"on_each_member's_sign": {"agree": 3, "disagree": 0}, "on_each_pair's_order": {"agree": 3, "disagree": 0}, "mean_difference": -9.13, "mean_absolute_difference_as_percent_of_the_mean_size": 13.3, "mean_absolute_difference_in_changes_between_members_as_percent_of_their_mean_size": 14.4}, "HSE06 against r²SCAN+rVV10": {"on_each_member's_sign": {"agree": 3, "disagree": 0}, "on_each_pair's_order": {"agree": 3, "disagree": 0}, "mean_difference": -3.77, "mean_absolute_difference_as_percent_of_the_mean_size": 5.5, "mean_absolute_difference_in_changes_between_members_as_percent_of_their_mean_size": 10.5}}}, {"quantity": "the barrier to uniform reversal across the cation planes, in meV per formula unit", "methods_and_checks": ["DFT, from structures that the learned potential PET-MAD proposed. Each semilocal functional has its own relaxations, and any other method is a single point on those of r²SCAN+rVV10. A barrier is its top over the starting state, so it leaves out the larger climb from any lower structure on the way. Barriers have no measured values. The nearest checks against measurements follow, for r²SCAN+rVV10. The steepest slope of a uniform reversal's energy against its polarisation, on the route where it's least, against the coercive fields along c of (111) HfO2 films with Ce, Y or Zr: 7.7 times as large on 5 values (mark 50%). This missed our marks. Films switch by nuclei and moving walls."], "members": [{"member": "n = 0 (Hf32O64)", "r²SCAN+rVV10": 167.7, "r²SCAN": 182.0, "PBEsol": 170.5, "LDA": 166.2, "HSE06": 200.1, "RPA@r²SCAN": 180.2}, {"member": "n = 2 (Hf30Ce2O64)", "r²SCAN+rVV10": 161.7, "r²SCAN": 175.4, "PBEsol": 164.8, "LDA": 161.2, "HSE06": 193.5}, {"member": "n = 4 (Hf28Ce4O64)", "r²SCAN+rVV10": 161.8, "r²SCAN": 175.9, "PBEsol": 165.3, "LDA": 161.8, "HSE06": 193.7}], "agreement": {"margin": 2.0, "all methods": {"on_each_member's_sign": {"agree": 3, "disagree": 0}, "on_each_pair's_order": {"agree": 2, "disagree": 0, "too_close_to_tell": 1}}, "r²SCAN against r²SCAN+rVV10": {"on_each_member's_sign": {"agree": 3, "disagree": 0}, "on_each_pair's_order": {"agree": 2, "disagree": 0, "too_close_to_tell": 1}, "mean_difference": 14.0, "mean_absolute_difference_as_percent_of_the_mean_size": 8.6, "mean_absolute_difference_in_changes_between_members_as_percent_of_their_mean_size": 10.0}, "PBEsol against r²SCAN+rVV10": {"on_each_member's_sign": {"agree": 3, "disagree": 0}, "on_each_pair's_order": {"agree": 2, "disagree": 0, "too_close_to_tell": 1}, "mean_difference": 3.13, "mean_absolute_difference_as_percent_of_the_mean_size": 1.9, "mean_absolute_difference_in_changes_between_members_as_percent_of_their_mean_size": 11.7}, "LDA against r²SCAN+rVV10": {"on_each_member's_sign": {"agree": 3, "disagree": 0}, "on_each_pair's_order": {"agree": 2, "disagree": 0, "too_close_to_tell": 1}, "mean_difference": -0.667, "mean_absolute_difference_as_percent_of_the_mean_size": 0.4, "mean_absolute_difference_in_changes_between_members_as_percent_of_their_mean_size": 25.0}, "HSE06 against r²SCAN+rVV10": {"on_each_member's_sign": {"agree": 3, "disagree": 0}, "on_each_pair's_order": {"agree": 2, "disagree": 0, "too_close_to_tell": 1}, "mean_difference": 32.0, "mean_absolute_difference_as_percent_of_the_mean_size": 19.6, "mean_absolute_difference_in_changes_between_members_as_percent_of_their_mean_size": 10.0}}}, {"quantity": "the barrier on the lowest free path found, in meV per formula unit", "methods_and_checks": ["DFT, from structures that the learned potential PET-MAD proposed. Each semilocal functional has its own relaxations, and any other method is a single point on those of r²SCAN+rVV10. A barrier is its top over the starting state, so it leaves out the larger climb from any lower structure on the way. On a free path the rows of atoms needn't reverse in step, so its barrier depends on the cell's size. The main method is r²SCAN+rVV10. The other methods have only the saddle that is highest in the main one. Barriers have no measured values. The nearest checks against measurements follow, for r²SCAN+rVV10. The steepest slope of a uniform reversal's energy against its polarisation, on the route where it's least, against the coercive fields along c of (111) HfO2 films with Ce, Y or Zr: 7.7 times as large on 5 values (mark 50%). This missed our marks. Films switch by nuclei and moving walls."], "members": [{"member": "n = 0 (Hf32O64)", "r²SCAN+rVV10": 60.9, "r²SCAN": 65.4, "PBEsol": 60.0, "LDA": 59.7}, {"member": "n = 2 (Hf30Ce2O64)", "r²SCAN+rVV10": 63.3, "PBEsol": 61.9, "LDA": 62.4}, {"member": "n = 4 (Hf28Ce4O64)", "note": "Its own record lists a doubt. In LDA no saddle was found near the free path's top, so it has no value there.", "r²SCAN+rVV10": 49.1, "r²SCAN": 45.9, "PBEsol": 42.5}]}, {"quantity": "the polarisation that reverses by the tetragonal structure, in μC/cm²", "methods_and_checks": ["DFT, from structures that the learned potential PET-MAD proposed. Each semilocal functional has its own relaxations, and any other method is a single point on those of r²SCAN+rVV10. The nearest checks against measurements follow, for r²SCAN+rVV10. The polarisation by the tetragonal route, against spontaneous ones inferred from Y-doped HfO2 films: 12% off on 3 values (mark 20%). This met our marks. That polarisation, against √3 times the remanent one of (111) HfO2 films with Ce, Y or Zr: 2.1 times as large on 5 values (mark 20%); the changes are 46% off; 2 of 2 go the right way. This missed our marks. A remanent value counts only the part of a film that is polar and switches."], "members": [{"member": "n = 0 (Hf32O64)", "r²SCAN+rVV10": 53.9, "r²SCAN": 52.2, "PBEsol": 54.4, "LDA": 56.9}, {"member": "n = 2 (Hf30Ce2O64)", "r²SCAN+rVV10": 51.7, "r²SCAN": 49.6, "PBEsol": 51.7, "LDA": 54.1}, {"member": "n = 4 (Hf28Ce4O64)", "r²SCAN+rVV10": 48.6, "r²SCAN": 46.5, "PBEsol": 48.5, "LDA": 50.5}], "agreement": {"margin": 0.3, "all methods": {"on_each_member's_sign": {"agree": 3, "disagree": 0}, "on_each_pair's_order": {"agree": 3, "disagree": 0}}, "r²SCAN against r²SCAN+rVV10": {"on_each_member's_sign": {"agree": 3, "disagree": 0}, "on_each_pair's_order": {"agree": 3, "disagree": 0}, "mean_difference": -1.97, "mean_absolute_difference_as_percent_of_the_mean_size": 3.8, "mean_absolute_difference_in_changes_between_members_as_percent_of_their_mean_size": 7.5}, "PBEsol against r²SCAN+rVV10": {"on_each_member's_sign": {"agree": 3, "disagree": 0}, "on_each_pair's_order": {"agree": 3, "disagree": 0}, "mean_difference": 0.133, "mean_absolute_difference_as_percent_of_the_mean_size": 0.4, "mean_absolute_difference_in_changes_between_members_as_percent_of_their_mean_size": 11.3}, "LDA against r²SCAN+rVV10": {"on_each_member's_sign": {"agree": 3, "disagree": 0}, "on_each_pair's_order": {"agree": 3, "disagree": 0}, "mean_difference": 2.43, "mean_absolute_difference_as_percent_of_the_mean_size": 4.7, "mean_absolute_difference_in_changes_between_members_as_percent_of_their_mean_size": 20.8}}}, {"quantity": "the polarisation that reverses across the cation planes, in μC/cm²", "methods_and_checks": ["DFT, from structures that the learned potential PET-MAD proposed. Each semilocal functional has its own relaxations, and any other method is a single point on those of r²SCAN+rVV10. The nearest checks against measurements follow, for r²SCAN+rVV10. The polarisation by the tetragonal route, against spontaneous ones inferred from Y-doped HfO2 films: 12% off on 3 values (mark 20%). This met our marks. That polarisation, against √3 times the remanent one of (111) HfO2 films with Ce, Y or Zr: 2.1 times as large on 5 values (mark 20%); the changes are 46% off; 2 of 2 go the right way. This missed our marks. A remanent value counts only the part of a film that is polar and switches."], "members": [{"member": "n = 0 (Hf32O64)", "r²SCAN+rVV10": 68.2, "r²SCAN": 69.3, "PBEsol": 67.7, "LDA": 67.4}, {"member": "n = 2 (Hf30Ce2O64)", "r²SCAN+rVV10": 69.2, "r²SCAN": 70.6, "PBEsol": 69.2, "LDA": 68.9}, {"member": "n = 4 (Hf28Ce4O64)", "r²SCAN+rVV10": 71.1, "PBEsol": 71.4, "LDA": 71.4}]}]}